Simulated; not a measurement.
{"formula": "Bi2CdO2Se2", "space_group": "P4_2/nmc", "property": "band gap", "method": {"name": "HSE06, without phonons or spin–orbit coupling, but for the values that name the coupling", "program": "dft", "known_error": "In our tests on 56 compounds of Tl, Pb or Bi, HSE06 without spin–orbit coupling missed the measured gap by 0.5 eV on average, and was usually too wide."}, "notes": ["HSE06's band edges were sought on its k-mesh, at points where the ground state's bands lie at or near their edges, and where its own levels pointed to a narrower gap. So a place that symmetry doesn't fix is usually taken from those bands, and is only rough.", "The change that spin–orbit coupling makes to the gap is from HSE06 made self-consistent with it.", "In our tests on 16 gaps under 4 eV, HSE06 with the coupling was 0.2 eV narrower than measured on average, and it can be 1 eV narrower in an ionic crystal.", "Coordinates of k are in the reciprocal axes of the conventional cell."], "values": {"band_gap_eV": 1.75, "gap_type": "indirect", "valence_top_at": "near k = (0.46, 0, 0)", "conduction_bottom_at": "near k = (0, 0, 0.2)", "least_direct_gap_eV": 2.08, "least_direct_gap_at": "Γ", "band_gap_with_spin_orbit_eV": 1.45, "least_direct_gap_with_spin_orbit_eV": 1.64}, "structure": {"origin_choice": 2, "cell": {"a": 3.947, "c": 18.782}, "sites": [["Bi", "4d", 0.25, 0.25, 0.0662], ["Cd", "2a", 0.75, 0.25, 0.75], ["O", "4c", 0.75, 0.25, 0.5008], ["Se", "4d", 0.25, 0.25, 0.345]], "relaxed_in": "r²SCAN", "starting_structure": "a calculated one, made by putting other elements into a structure from the Materials Project or the Crystallography Open Database and relaxing it with the learned potential PET-OMat"}, "ground_state": {"method": "r²SCAN", "program": "dft", "energy_above_hull_meV_per_atom": 20, "band_gap_eV": 1.37, "band_gap_with_spin_orbit_eV": 1.09, "magnetic_order": "none"}, "run_times": {"this_property": ["HSE06 single point with band energies, 2 runs (14 atoms): 16 s (50 k-points, bands at 6 k-points) and 31 s (25 k-points, bands at 2 k-points) on 16 vCPUs.", "HSE06+SOC single point with band energies (14 atoms, 25 k-points, bands at 2 k-points): 2.2 min on 32 vCPUs (Intel Xeon).", "Together these used 83 vCPU-minutes."]}}